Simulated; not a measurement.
{"fragment": "CH3NCH2", "formula": "C2H5N", "face": "Al₃Ta(110)", "about": "Part of a network of reactions for the thermal atomic layer deposition of Al3Ta on itself. The slab was cut from the crystal at rev-vdW-DF2's lattice (a = 3.846, c = 8.550 Å), and is 8.1 Å thick, with its lowest 57% of atoms held and Al outermost. In rev-vdW-DF2 it had the lowest surface energy of 23 endings of 9 low-index faces that aren't polar, each in its smallest cell, at chemical potentials midway between those of the film's equilibria with its two neighbouring solids. In rev-vdW-DF2's tests of this slab with Cl, CO and an adatom, a finer k-mesh than the energies' moved an energy of adsorption by up to 0.01 eV (0.7%), a wider cell (where the site was the same) by 0.01 eV (0.6%), and more held layers by 0.04 eV (2.3%), where the percentages are of those energies' mean size.", "method": "Plane-wave PAW DFT. rev-vdW-DF2 made the structures and vibrations, from starts that learned potentials proposed, and r²SCAN+rVV10, optB88-vdW and RPBE are single points on those structures. optB88-vdW is close kin to rev-vdW-DF2, so their agreement shows little, and RPBE has no dispersion, so it binds large fragments too weakly. A star marks what is adsorbed. Each fragment is alone in its cell on a clean face, where a film that grows is crowded and rough. Energies are electronic, with no zero-point energy unless they say so. The slab is Al66Ta18, with its lowest 48 atoms held, in a cell of 1.40 nm² by 25 Å, with a dipole correction. Its k-mesh is 2×2 shifted for structures and 3×3 for energies, which are extrapolated from a Gaussian smearing of 0.2 eV. Each energy had a search for lower electronic states. rev-vdW-DF2's also tested for a magnet, and the other methods have spin only where it found one. Free molecules and solids were relaxed in rev-vdW-DF2 too, in cells and meshes of their own, and each method has one cutoff for them and the slab. Atoms count as bonded within 1.22 times the sum of their covalent radii plus 0.1 Å, and hollows of different stacking aren't told apart. Wavenumbers are with the slab held still, so by the reduced mass the stretch of a bond to one of its atoms is too low, by up to about half where that atom is much the lighter.", "search": "The learned potential PET-MAD relaxed 112 starts, which were made by docking it at random sites. It then tried 64 changes to the lowest. Another learned potential relaxed 144 more starts. DFT relaxed 2 of the proposed structures.", "known_errors": ["Against 9 binding energies of H, O and small molecules on Ru, Rh and Ir, derived from measurements, the mean absolute error was 0.33 eV (29% of the mean size) in rev-vdW-DF2, 0.49 (43%) in r²SCAN+rVV10, 0.33 (29%) in optB88-vdW and 0.29 (25%) in RPBE. In rev-vdW-DF2, all of them were too strong. RPBE's error is mostly that of NH₃ and two alkanes, which it binds too weakly or not at all. In rev-vdW-DF2, 7 differences between them of over 0.2 eV (0.61 on average) were 25% off, and 100% had the right sign. So rev-vdW-DF2 missed our pass mark (0.2 eV and 25%, with differences under 50% off and 85% right in sign). Trends between faces are barely tested. No measured case had a halogen, a precursor or a large ligand, or was on Mo or a compound.", "A random 75 early fragments were searched again, about three times as hard and from another seed. In rev-vdW-DF2 that found a state over 0.1 eV lower (3% of a mean formation energy) in 6 of them, by at most 0.8 eV. The larger ones among them had had about 50 to 65 starts on PET-MAD, where later ones have 112."], "adsorption_energy_eV": {"reaction": "CH3NCH2(g) → CH3NCH2*", "rev-vdW-DF2": -1.58, "r²SCAN+rVV10": -1.65, "optB88-vdW": -1.6, "RPBE": -0.66, "range": "0.99 eV, 72% of their mean size (0.07 eV without RPBE)", "signs": "agree"}, "formation_energy_eV": {"reaction": "2 CH4(g) + NH3(g) → CH3NCH2* + 3 H2(g)", "rev-vdW-DF2": 1.53, "r²SCAN+rVV10": 1.84, "optB88-vdW": 1.45, "RPBE": 2.66, "range": "1.21 eV, 65% of their mean size (0.39 eV without RPBE)", "signs": "agree"}, "desorption": {"about": "Whole, by detailed balance with an ideal gas, assuming that every collision sticks with no barrier, on 15 sites a nm². It may react sooner. The adsorbate's atoms vibrate harmonically on a rigid slab, with imaginary modes and those under 50 cm⁻¹ raised to that, which understates the entropy of what is loosely bound.", "°C": [200, 300, 400], "rev-vdW-DF2_zero_point_change_on_adsorbing_eV": 0.05, "free_energy_of_adsorption_at_10_Pa_eV": {"rev-vdW-DF2": [-0.21, 0.06, 0.34], "r²SCAN+rVV10": [-0.29, -0.01, 0.26], "optB88-vdW": [-0.23, 0.04, 0.32], "RPBE": [0.7, 0.98, 1.25]}, "log10_rate_constant_per_s": {"rev-vdW-DF2": [1.8, 4.6, 6.5], "r²SCAN+rVV10": [1.0, 4.0, 6.0], "optB88-vdW": [1.6, 4.4, 6.4], "RPBE": [11.6, 12.7, 13.4], "range": [10.6, 8.7, 7.4], "range_without_RPBE": [0.8, 0.6, 0.5]}}, "in_rev-vdW-DF2": {"bonded": "C to 1 Ta; N to 2 Al", "bonds_to_the_slab_Å": {"C1–Ta(s)": [2.43], "N4–Al(s)": [1.94, 1.95]}, "own_bonds_Å": {"C1–H2": 1.11, "C1–H3": 1.11, "C1–N4": 1.5, "N4–C5": 1.47, "C5–H6": 1.1, "C5–H7": 1.1, "C5–H8": 1.1}, "bader_charge_e": -1.43, "bader_charges_e": {"C1": -0.12, "H2": -0.04, "H3": -0.04, "N4": -1.55, "C5": 0.31, "H6": 0.0, "H7": 0.0, "H8": 0.01}, "work_function_eV": {"clean": 4.01, "with_it": 3.79}, "d_band_centre_of_the_bonded_atoms_when_clean_eV": 0.47, "largest_move_of_a_slab_atom_Å": 0.14, "wavenumbers_cm-1": "133 143 183 226 256 342 441 519 670 833 1049 1078 1097 1175 1178 1387 1425 1428 1447 2853 2885 2902 2963 2990", "poses_and_their_eV_above_it_on_the_structures_mesh": [["C to 1 Ta; N to 2 Al", 0.0], ["C to 1 Al; N to 1 Al and 1 Ta", 0.3]], "structure_Å": "C1 0.00 0.00 1.21; H2 -0.88 -0.41 1.74; H3 0.89 -0.40 1.74; N4 0.00 1.50 1.32; C5 0.00 2.05 2.68; H6 0.90 1.73 3.23; H7 -0.89 1.72 3.24; H8 -0.01 3.15 2.63; Ta(s) 0.00 -0.52 -1.16; Al(s) -1.44 1.76 0.03; Al(s) 1.44 1.76 0.04"}, "run_times": ["a search for a fragment's poses with the learned potential PET-MAD (92 atoms): 472 s on 16 vCPUs (AMD EPYC).", "relaxations with a learned potential, and not DFT (92 atoms): 37 s on one shared H100.", "rev-vdW-DF2 relaxation of a slab, 3 runs (84 to 92 atoms): 35 to 185 s each on 16 vCPUs (AMD EPYC, Intel Xeon).", "rev-vdW-DF2 single point on a slab, with a search for lower electronic states, 3 runs (84 to 92 atoms): 18 to 309 s each on 16 vCPUs (AMD EPYC, Intel Xeon).", "r²SCAN+rVV10 single point on a slab, with a search for lower electronic states, 2 runs (84 to 92 atoms): 126 to 346 s each on 16 vCPUs (AMD EPYC, Intel Xeon).", "optB88-vdW single point on a slab, with a search for lower electronic states, 2 runs (84 to 92 atoms): 29 to 135 s each on 16 vCPUs (AMD EPYC, Intel Xeon).", "RPBE single point on a slab, with a search for lower electronic states, 2 runs (84 to 92 atoms): 28 to 50 s each on 16 vCPUs (AMD EPYC).", "rev-vdW-DF2 force constants of an adsorbate by finite differences in the DFT code, 2 runs (92 atoms): 396 to 513 s each on 16 vCPUs (Intel Xeon)."]}